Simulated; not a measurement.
{"formula": "Ni3V2O8", "space_group": "Cmce", "property": "core-level shift in X-ray photoemission", "of": {"line": "V 2p", "reference": "vanadium, in space group 229"}, "method": {"name": "r²SCAN without a U or spin–orbit coupling, with a core electron taken out of one atom in a supercell of 104 atoms, and the valence electrons relaxed (ΔSCF). Our own script subtracts the reference crystal's result", "program": "VASP 6.6.1, with our DFT code and pydefect 0.10.1 for a charged supercell's images", "known_error": "Our only tests on magnets were ten lines of Fe, Co, Ni, NiO, Co₃Sn₂S₂, CuBi₂O₄ and VN (to which r²SCAN gives moments), of which divalent Cu's lay 1.5 eV below the measured one, and the others from 0.7 below to 0.4 above, while in ionic oxides without moments most lines were about 1 eV too high."}, "notes": ["The hole leaves the supercell charged. The screening part includes a correction of +0.38 eV for its periodic images, with the electrons' permittivity of 5.1 to 5.2 that our DFT code gives in PBEsol+U.", "Counted from the valence band's top, as the known error's measurements of such crystals are too, a shift tells as much of that top as of the atom's charge. Counted from the Fermi level, as most spectra are, the line would lie higher by up to that top's real distance from the conduction band. The top is r²SCAN's, whose error differs between kinds of state, so a small shift between two crystals with unlike tops may be the functional's.", "A positive shift is a higher binding energy than the reference's. The initial-state part is from the level's depth in the ground state, and the screening part is positive where the hole is screened less well than in the reference. Satellites, vibrations and surfaces are left out.", "The level's depth is from the crystal's own cell, and the screening part from two runs of the supercell with the same settings, with the hole and without. There the hole's atom is a species of its own, and the others may have softer PAW files.", "The reference was calculated at its measured structure.", "The remaining notes are on the crystal's structure and ground state.", "In our tests on oxides of divalent Mn or Ni, the gap in r²SCAN with a U was mostly too narrow, by up to 1.8 eV.", "r²SCAN+U can choose the wrong magnetic order, or give one to a crystal that really has none."], "caution": "The crystal's structure or ground state is in some doubt; see the notes after the results.", "values": {"binding_energy_from_the_valence_band_top_eV": 514.55, "binding_energy_shift_eV": 2.45, "initial_state_part_eV": 1.1, "screening_part_eV": 1.36, "counted_from": "the valence band's top", "reference_counted_from": "the Fermi level"}, "structure": {"cell": {"a": 5.92, "b": 11.402, "c": 8.238}, "sites": [["Ni", "4a", 0, 0, 0], ["Ni", "8e", 0.25, 0.1304, 0.25], ["V", "8f", 0, 0.124, 0.6188], ["O", "8f", 0, -0.0004, 0.2459], ["O", "8f", 0, 0.2489, 0.2298], ["O", "16g", 0.2338, 0.1187, 0.4992]], "relaxed_in": "r²SCAN+U (U = 2.4 eV on Ni and 1 eV on V)", "starting_structure": "a measured one from the Crystallography Open Database"}, "ground_state": {"method": "r²SCAN+U", "program": "our DFT code", "energy_above_hull_meV_per_atom": 0, "magnetic_order": "ferrimagnetic", "kind_of_order_is_decided_in_this_method": false}, "notes_on_the_results": {"notes": ["The spins were started in the crystal's ferrimagnetic order, but without its U. The reference, vanadium, is calculated with no moments allowed, so any shift includes what the moments themselves do.", "The remaining notes are on the crystal's structure and ground state.", "The magnetic order is undecided, since the lowest states are too close to rank with confidence.", "The gap depends on the order: in r²SCAN+U and on the same k-points, another state, with opposed spins and no net moment, has a gap that is 0.07 eV wider."]}, "run_times": {"this_property": ["Our DFT code, PBEsol+U DFPT permittivity and Born charges with their ground state (26 atoms, 72 k-points, 288-point k-mesh for the field's response in a reduced basis, spin-polarised): 6.8 min on 32 vCPUs (AMD EPYC).", "pydefect, image-charge correction: 2 s on 4 vCPUs (AMD EPYC).", "Its runs, timed or not, include those on its reference."]}}